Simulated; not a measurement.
{"material": "amorphous Zr₅₅Al₄₅ oxide", "family": "amorphous high-κ oxides", "design": {"base": "Zr", "second": "Al", "second_percent": 45, "third": null, "third_percent": 0, "fourth": null, "fourth_percent": 0, "nitrogen": 0}, "nominal_atomic_percent": {"Al": 16.22, "O": 63.96, "Zr": 19.82}, "method": "The learned potential PET-MAD-S 1.6 cooled 6 melts of about 99 atoms (starting temperature 3300 to 4000 K) at 72 to 270 K/ps, with its pressure corrected to DFT's, to 45% of their starting temperature, and then to 300 K in a few ps. r²SCAN+rVV10 then relaxed each glass's atoms and volume at 0 K. Springs kept the hot anions from pairing. So fast a quench leaves more disorder than a real glass has, and the composition may really crystallise or unmix. VASP then calculated the cells in r²SCAN+rVV10 at one k-point, without spin. A cell counts as relaxed if no force is over 0.15 eV/Å. A learned potential proposes how the ions follow a strain or a field, and directions in which it slides are pinned. That can leave one cell's modulus a fifth too high. The moduli are Voigt's averages, an upper bound. Neighbours are counted within 1.32 times the cation's usual distance to its three nearest anions, and their means are over the cations. The mean bond length averages each kind of bond's median. The formation energy is from the elements' crystals and molecules, whose runs had their own cutoff and k-meshes, with no correction. The electrons' responses are plain r²SCAN's. The spectrum is of independent electrons on a finer mesh, with the empty bands raised by HSE06's shift. Tauc's line is fitted where α is 30,000 to 200,000 per cm, and no gap is given where it ends well below the cells' lowest transitions. The index is at 633 nm, from ε∞ in a finite field, with that spectrum's dispersion.", "check_against_measurements": {"summary": "Against measurements on dense films and bulk glasses of oxides and oxynitrides, this method's mean error, and its root-mean-square error in a change, were: density 1% low and 5% (45 cases); Young's modulus 18% low and 21% (29 cases); index 1% high and 3% (34 cases); dielectric constant κ 3% low and 37% (76 cases); Tauc gap 13% low and 23% (31 cases, and 1 with no value). Over amorphous materials of all sorts, they were 1% high and 2% for 50 bond lengths, and 1% high and 13% for 53 coordination numbers. No formation energy or thermal conductivity was compared.", "properties": {"density": {"bar": "met", "least_change_taken_as_resolved": "12%"}, "Young's modulus": {"bar": "missed, with an error in a change of 21% (23% among films), against a bar of 11% and 64% for predicting no change", "least_change_taken_as_resolved": "26%"}, "refractive index": {"bar": "missed, with an error in a change of 4.1% among films, against a bar of 3.5% and 19% for predicting no change", "least_change_taken_as_resolved": "7%"}, "dielectric constant κ": {"bar": "missed, with an error in a change of 37% (45% among films), against a bar of 15% and 90% for predicting no change", "least_change_taken_as_resolved": "57%"}, "Tauc gap": {"bar": "missed, with an error in a change of 23%, against a bar of 9% and 39% for predicting no change", "least_change_taken_as_resolved": "26%"}, "mean bond length": {"bar": "missed, with an error in a change of 2.7% among films, against a bar of 2% and 22% for predicting no change", "least_change_taken_as_resolved": "4%"}, "mean coordination number": {"bar": "missed, with an error in a change of 13% (15% among films), against a bar of 10% and 69% for predicting no change", "least_change_taken_as_resolved": "17%"}}}, "known_limit": "In the comparison with measurements, five of nine films with much La or Zr had a calculated κ of 1.6 to 1.8 times the measured one, though two of LaLuO₃ had a third too little. So a rise in κ that comes from adding either may not be real.", "density_g_per_cm3": {"mean": 4.638, "standard_error": 0.071, "cells": 6}, "youngs_modulus_gpa": {"mean": 143.647, "standard_error": 5.945, "cells": 6}, "refractive_index": {"mean": 1.99, "standard_error": 0.01, "cells": 4}, "static_dielectric_constant": {"mean": 16.428, "standard_error": 0.464, "cells": 4}, "tauc_gap_ev": {"mean": 5.29, "standard_error": 0.05, "cells": 4}, "mean_coordination": {"mean": 5.682, "standard_error": 0.063, "cells": 6}, "mean_bond_length_angstrom": {"mean": 2.011, "standard_error": 0.004, "cells": 6}, "formation_energy_ev_per_atom": {"mean": -3.469, "standard_error": 0.005, "cells": 6}, "reuss_lower_bound_on_youngs_modulus_gpa": 128.739, "neighbours": {"Al": {"O": {"number": 4.729, "median_distance_angstrom": 1.817}}, "O": {"Al": {"number": 1.195, "median_distance_angstrom": 1.817}, "Zr": {"number": 2.005, "median_distance_angstrom": 2.127}}, "Zr": {"O": {"number": 6.458, "median_distance_angstrom": 2.127}}}, "spectrum": {"note": "Near and below the gap it includes the defect states that so fast a quench leaves.", "photon_energy_ev": [4.3, 4.8, 5.3, 5.8, 6.3, 6.8, 7.3, 7.8, 8.3], "epsilon_2": [0.0, 0.0, 0.031, 0.338, 1.149, 2.439, 3.535, 4.0, 4.29]}, "notes_on_the_results": {"remarks": ["1 of the 6 melts showed Bragg peaks at first, and ended amorphous only when cooled again, faster.", "HSE06's highest filled and lowest empty levels at Γ, which may be a defect's, lie 5.28, 5.19, 5.05, 5.23 eV apart in the cells. It puts the six levels on each side of the gap 1.17 eV further apart, on average, than r²SCAN does.", "Tauc's line is fitted to the cells' mean r²SCAN spectrum of independent electrons, raised by that much, where α is 30,000 to 200,000 cm⁻¹. α first reaches 10,000 cm⁻¹ at 5.50 eV and 100,000 cm⁻¹ at 6.15 eV.", "The cells' own indices are 2.015, 1.997, 1.976, 1.973, and those cells' mean density is 4.606 g/cm³."]}, "run_times": ["melt and quench on the learned potential PET-MAD-S 1.6 (with VASP's single points, to correct its pressure), 6 runs (97 to 100 atoms): 2,886 to 7,172 s each on 4 vCPUs (AMD EPYC, Intel Xeon).", "r²SCAN+rVV10 relaxation in VASP, 6 runs (97 to 100 atoms): 201 to 781 s each on 16 vCPUs (AMD EPYC, Intel Xeon).", "r²SCAN response to a field in VASP, 4 runs (97 to 100 atoms): 798 to 1,561 s each on 16 vCPUs (AMD EPYC, Intel Xeon).", "r²SCAN+rVV10 force constants in VASP, 4 runs (97 to 100 atoms): 382 to 713 s each on 16 vCPUs (AMD EPYC, Intel Xeon).", "r²SCAN+rVV10 elastic constants in VASP, 6 runs (97 to 100 atoms): 683 to 1,065 s each on 16 vCPUs (AMD EPYC, Intel Xeon).", "HSE06 levels in VASP, 4 runs (97 to 100 atoms): 135 to 319 s each on 16 vCPUs (AMD EPYC, Intel Xeon).", "r²SCAN optical spectrum in VASP, 4 runs (97 to 100 atoms): 647 to 980 s each on 16 vCPUs (AMD EPYC)."]}